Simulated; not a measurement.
{"formula": "InAlSb2", "space_group": "I-42d", "property": "band gap under pressure", "method": {"name": "r²SCAN+rVV10, from cells of slightly less and more volume with the shape and atoms relaxed, at 0 K", "program": "dft", "known_error": "In our tests of r²SCAN on nine mostly stiff crystals without moments, the gap's dE/d ln V was on average 1.0 eV from the measured one and its dE/dP 7 meV per GPa, though a soft crystal's error per GPa can be many times that."}, "notes": ["The slopes leave out spin–orbit coupling, which can change them.", "The remaining notes are on the crystal's structure and ground state.", "Without spin–orbit coupling, a narrow gap in r²SCAN+rVV10 of a compound of Sb, Te, Hg or Tl can be too wide as well as too narrow.", "With spin–orbit coupling a gap in r²SCAN+rVV10 is usually too narrow, so it needn't be nearer the real one than the gap without."], "structure": {"cell": {"a": 6.335, "c": 12.638}, "sites": [["In", "4a", 0, 0, 0], ["Al", "4b", 0, 0, 0.5], ["Sb", "8d", 0.271, 0.25, 0.125]], "relaxed_in": "r²SCAN+rVV10", "starting_structure": "a calculated one from the Alexandria database"}, "values": {"gap_slope_with_pressure_meV_per_GPa": 139, "gap_slope_with_log_volume_eV": -7.19, "least_direct_gap_slope_with_log_volume_eV": -7.19, "hydrostatic_bulk_modulus_GPa": 51.8}, "ground_state": {"method": "r²SCAN+rVV10", "program": "dft", "energy_above_hull_meV_per_atom": 0, "band_gap_eV": 1.09, "band_gap_with_spin_orbit_eV": 0.88, "magnetic_order": "none"}, "notes_on_the_results": {"notes": ["With 2% less and more volume (steps of 0.02 in ln V), and the shape and atoms relaxed, the pressure changes by +1.08 and −0.99 GPa, which is a bulk modulus of 51.8 GPa. Each 1% of volume changes a by 0.34% and c by 0.32%.", "The r²SCAN+rVV10 gap changes by +145 meV when squeezed and by −143 meV when stretched, so dE/d ln V is −7.19 eV and dE/dP is 138.8 meV per GPa.", "The gap stays direct, so the least direct gap has nearly the same slope."]}, "run_times": {"this_property": ["r²SCAN+rVV10 relaxation in a fixed cell, 5 runs (8 atoms, 147 k-points): from 9 s (1 step) to 19 s (3 steps) on 16 vCPUs (AMD EPYC), summing to 67 s.", "r²SCAN+rVV10 single point with band energies, 3 runs (8 atoms, bands at 31 k-points): from 19 s (5×5×5 k-mesh) to 22 s (36 k-points) on 4 vCPUs (AMD EPYC), summing to 62 s.", "Together these used 22 vCPU-minutes."]}}